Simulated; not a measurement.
{"formula": "Ag2InGaO4", "space_group": "P-3m1", "property": "band gap under pressure", "method": {"name": "r²SCAN, from cells of slightly less and more volume with the shape and atoms relaxed, at 0 K", "program": "dft", "known_error": "In our tests of r²SCAN on nine mostly stiff crystals without moments, the gap's dE/d ln V was on average 1.0 eV from the measured one and its dE/dP 7 meV per GPa, though a soft crystal's error per GPa can be many times that."}, "notes": ["The remaining notes are on the crystal's structure and ground state.", "r²SCAN puts Cu's and Ag's filled d levels too high, so such a compound's gap is typically 0.8 to 1.5 eV too narrow, and can close."], "values": {"gap_slope_with_pressure_meV_per_GPa": 16.0, "gap_slope_with_log_volume_eV": -2.14, "least_direct_gap_slope_with_log_volume_eV": -3.56, "hydrostatic_bulk_modulus_GPa": 134}, "structure": {"cell": {"a": 3.129, "c": 12.581}, "sites": [["Ag", "2d", "1/3", "2/3", 0.2575], ["In", "1a", 0, 0, 0], ["Ga", "1b", 0, 0, 0.5], ["O", "2d", "1/3", "2/3", 0.0915], ["O", "2d", "1/3", "2/3", 0.4242]], "relaxed_in": "r²SCAN", "starting_structure": "a calculated one from the Open Quantum Materials Database"}, "ground_state": {"method": "r²SCAN", "program": "dft", "energy_above_hull_meV_per_atom": 49, "band_gap_eV": 0.85, "magnetic_order": "none"}, "notes_on_the_results": {"notes": ["With 2% less and more volume (steps of 0.02 in ln V), and the shape and atoms relaxed, the pressure changes by +2.80 and −2.56 GPa, which is a bulk modulus of 134 GPa. Each 1% of volume changes a by 0.42% and c by 0.16%.", "The r²SCAN gap changes by +42 meV when squeezed and by −44 meV when stretched, so dE/d ln V is −2.14 eV and dE/dP is 16.0 meV per GPa.", "The least direct gap changes by +71 meV when squeezed and by −71 meV when stretched, so its dE/d ln V is −3.56 eV and its dE/dP is 26.6 meV per GPa."]}, "run_times": {"this_property": ["r²SCAN relaxation in a fixed cell, 5 runs (8 atoms, 432 k-points): from 6 s (2 steps) to 8 s (3 steps) on 16 vCPUs (AMD EPYC), summing to 32 s.", "r²SCAN single point with band energies, 3 runs (8 atoms, bands at 50 k-points): from 6 s (300 k-points) to 6 s (225 k-points) on 4 vCPUs (AMD EPYC), summing to 18 s.", "Together these used 9.7 vCPU-minutes."]}}